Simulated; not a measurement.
{"formula": "LiBiHgF6", "space_group": "P-31c", "property": "spin–orbit splittings at the band edges", "method": {"name": "r²SCAN with spin–orbit coupling", "program": "dft", "known_error": "In our tests on 11 semiconductors with no atom heavier than tellurium, r²SCAN's split-off energies were typically 5% under the measured ones (in Carrier and Wei, arXiv:cond-mat/0403409), while its gaps are usually too narrow, and its spin splittings have had only one test against measurement (Sakano et al., arXiv:1205.3005)."}, "notes": ["The bands, and so the gap, were made self-consistent with spin–orbit coupling, with no atom moved.", "The crystal has an inversion, which with time reversal keeps every level twofold, so no band's spins are split.", "The remaining notes are on the crystal's structure and ground state.", "Without spin–orbit coupling, the gap in r²SCAN of a compound of Pb, Bi or Po can be far wider than the real one, as it is in PbTe and Bi₂Te₃.", "With spin–orbit coupling a gap in r²SCAN is usually too narrow, so it needn't be nearer the real one than the gap without."], "structure": {"cell": {"a": 5.522, "c": 9.892}, "sites": [["Li", "2c", "1/3", "2/3", 0.25], ["Bi", "2b", 0, 0, 0], ["Hg", "2d", "2/3", "1/3", 0.25], ["F", "12i", 0.0359, 0.3537, 0.1327]], "relaxed_in": "r²SCAN", "starting_structure": "a calculated one from the Alexandria database"}, "values": {"r²SCAN_gap_without_the_coupling_eV": 3.24, "r²SCAN_gap_with_the_coupling_eV": 3.05, "valence_top_at": "H", "conduction_bottom_at": "Γ", "valence_spin_splitting_meV": 0, "valence_spin_splitting_coefficient_α_eV_Å": 0, "conduction_spin_splitting_meV": 0, "conduction_spin_splitting_coefficient_α_eV_Å": 0}, "ground_state": {"method": "r²SCAN", "program": "dft", "energy_above_hull_meV_per_atom": 64, "magnetic_order": "none"}, "notes_on_the_results": {"notes": ["Without the coupling, neither edge is a threefold level that lies clear of the other bands, so no split-off energy is given."]}, "run_times": {"this_property": ["r²SCAN+SOC single point with band energies (18 atoms, 48 k-points, with a search for the band edges over many further k-points): 12 s on 16 vCPUs (Intel Xeon)."]}}